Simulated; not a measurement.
{"reaction": "Ti(iBu)Cl3 → TiHCl3 + Me2C=CH2", "what": "β-Hydride elimination from iBu in trichloro(isobutyl)titanium, in the gas", "ligands": {"iBu": "isobutyl"}, "about": "Each species is calculated as one uncharged molecule in vacuum, in its lowest form found, whatever its form in a real solid, liquid or vapour. Molecules are chosen to fill series, and some have never been made.", "series": ["β-Hydride elimination from iBu in M(iBu)Cl3, in the gas", "β-Hydride elimination from X in TiCl3X, in the gas", "β-Hydride elimination from iBu in Ti(iBu)Z3, in the gas"], "method": {"program": "The DFT code, in Gaussian basis sets, with all electrons and scalar relativity (X2C).", "structures": "Shapes, conformers and spins were searched with the learned potential OrbMol-v2. The lowest few of each spin were then relaxed in PBE0-D3(BJ), which also gave the harmonic vibrations. That used x2c-TZVPPall on C and H, and the energies' basis on other atoms.", "energies": "Single points on those structures, each with a search for lower electronic states, in x2c-TZVPPall (quadruple zeta from K on) with added diffuse functions, and with no counterpoise correction. Open shells are unrestricted, and so is a singlet where that lowers it. Each species has the spin that is lowest in ωB97M-V, which is the main method. ωB97M(2) is a double hybrid.", "CCSD(T)": "On restricted Hartree–Fock orbitals, in x2c-TZVPPall, plus MP2's change on going to x2c-QZVPPall with added diffuse functions. Hf to Hg instead have cc-pwCVTZ-PP and cc-pwCVQZ-PP, with core potentials. The valence is correlated, with any shells just under it, and the rest is frozen. It isn't extrapolated to a complete basis.", "thermal_terms": "An ideal gas at 1 bar, of rigid rotors with PBE0-D3(BJ)'s unscaled harmonic vibrations. The entropy of modes under about 100 cm⁻¹ is damped by Grimme's formula. Only one conformer counts, so entropies and free energies of floppy molecules are rough. All the methods share these terms, and the spin–orbit shift.", "charges_and_bond_orders": "Intrinsic charges and spin populations come from the DFT code's own form of intrinsic atomic orbitals, and bond orders are Wiberg–Mayer indices in similar orbitals.", "spin_orbit_coupling": "Only degenerate radicals' first-order lowering is counted, from their PBE0 orbitals, or for a free atom from the DFT code's built-in PBE atom."}, "check_against_measurements": "This kind of step is unchecked, as the check had no such case. On 16 measured enthalpies of reductive elimination (of H2, CH4, SiH4 or a halogen, mostly from groups 13 and 14), ωB97M-V is off by a mean of 11 kJ/mol (3.7%), and passes the marks that were set beforehand.", "check_of_the_search": "Of 139 random reactions that were searched again, with 2.5 times the effort and other random starts, 0 of 263 species and 2 of 32 saddles came out over 4 kJ/mol lower. The largest fall in a barrier was 41 kJ/mol (13%). The reaction enthalpies moved by a mean of 0.1 kJ/mol (0.04%). That leaves out 1 whose repeat hadn't ended.", "products_less_reactants": {"enthalpy_at_298_K_kJ_per_mol": {"ωB97M-V": 125.3, "PBE0-D3(BJ)": 139.4, "r²SCAN-D4": 134.3, "ωB97M(2)": 133.0, "CCSD(T)": 133.0}, "agreement": "The 5 values agree on its sign. They span 14 kJ/mol, or 11% of ωB97M-V's.", "its_parts_kJ_per_mol": {"ωB97M-V electronic energy": 141.0, "spin–orbit shift": 0.0, "PBE0-D3(BJ) zero-point energy": -16.0, "heating to 298 K": 0.4}, "PBE0-D3(BJ)_entropy_at_298_K_J_per_mol_K": 168, "ωB97M-V_Gibbs_energy_at_1_bar_kJ_per_mol": {"298 K": 75, "500 K": 39, "700 K": 2}, "D3(BJ)_dispersion's_part_of_PBE0's_value_kJ_per_mol": 20.1}, "barrier": {"path": "One step, in the reactant's spin, in which a hydrogen moves from the ligand's β carbon to the centre, through a four-membered ring. No other mechanism was searched, and one may be faster.", "search": "It's the lowest found in 16 tries with the learned potential OrbMol-v2, refined in PBE0-D3(BJ). It was followed downhill to both sides in PBE0-D3(BJ) too.", "check_against_measurements": "This reaction counts as unchecked, as the check had too few cases like it. A check on 9 measured activation energies (of β-hydride elimination from alkyls of B, Al and Ga, and of the decay of SiH4, Si2H6 and GeH4) missed its marks, as only 5 gave a saddle in PBE0. With ωB97M-V added for such saddles, 9 of the same cases give one, and ωB97M-V is off by a mean of 10 kJ/mol (6.3%), and most on Si2H6, whose saddle lies under its products. Its changes between like molecules are 83% off, and too few are clear for a verdict.", "notes": ["In enthalpy the saddle lies below the separate products, so parting those takes more than this barrier."], "from_the_separate_reactants_to_the_saddle_without_tunnelling": {"enthalpy_at_298_K_kJ_per_mol": {"ωB97M-V": 110.2, "PBE0-D3(BJ)": 113.0, "r²SCAN-D4": 111.6, "ωB97M(2)": 112.5, "CCSD(T)": 112.0}, "agreement": "The 5 values agree on its sign. They span 3 kJ/mol, or 3% of ωB97M-V's.", "its_parts_kJ_per_mol": {"ωB97M-V electronic energy": 120.9, "spin–orbit shift": 0.0, "PBE0-D3(BJ) zero-point energy": -9.3, "heating to 298 K": -1.4}, "PBE0-D3(BJ)_entropy_at_298_K_J_per_mol_K": -10, "ωB97M-V_Gibbs_energy_at_1_bar_kJ_per_mol": {"298 K": 113, "500 K": 114, "700 K": 115}, "D3(BJ)_dispersion's_part_of_PBE0's_value_kJ_per_mol": -0.9}, "saddle_in_PBE0-D3(BJ)": {"imaginary_wavenumber_cm⁻¹": 120, "breaking": [{"bond": "C–H", "length_Å": 1.927, "order": 0.13}, {"bond": "Ti–C", "length_Å": 2.423, "order": 0.32}], "forming": [{"bond": "Ti–H", "length_Å": 1.662, "order": 0.72}], "moving_hydrogen's_intrinsic_charge_e": -0.16, "centre's_intrinsic_charge_e": 1.16, "atoms_Å": "Ti 0.000 0.000 0.000; C -2.949 1.792 -0.299; C -1.852 1.776 0.720; C -2.262 1.522 2.139; C -0.625 2.301 0.432; H -3.603 0.925 -0.204; H -3.557 2.686 -0.125; H -2.560 1.838 -1.315; H -1.598 -0.114 0.441; H -2.818 2.397 2.491; H -2.919 0.657 2.222; H -1.401 1.383 2.792; H 0.076 2.522 1.226; H -0.424 2.719 -0.545; Cl -0.296 -2.178 -0.159; Cl 0.463 0.588 -2.079; Cl 1.505 0.178 1.607"}}, "rates": {"method": "Transition-state theory for this one path, with no tunnelling or recrossing. It's capped where the step or its reverse would outrun the collisions of hard spheres 5 Å across. It's the forward rate alone, in the high-pressure limit, so a small molecule at a reactor's pressure can be far slower, and a surface far faster. The rates aren't checked against measurements, and an error of 10 kJ/mol changes one 8-fold at 300 °C. The methods share their entropies, whose error can be tenfold too, and isn't in the spread.", "200 °C": {"log10_of_the_rate_per_s": {"ωB97M-V": 0.4, "PBE0-D3(BJ)": 0.1, "r²SCAN-D4": 0.3, "ωB97M(2)": 0.1, "CCSD(T)": 0.2}, "spread_across_methods_in_powers_of_ten": 0.3, "in_ωB97M-V": {"set_by": "the saddle", "ΔH_kJ_per_mol": 110, "log10_of_the_prefactor_of_exp(−ΔH/RT)_per_s": 12.5}}, "300 °C": {"log10_of_the_rate_per_s": {"ωB97M-V": 2.6, "PBE0-D3(BJ)": 2.4, "r²SCAN-D4": 2.5, "ωB97M(2)": 2.4, "CCSD(T)": 2.5}, "spread_across_methods_in_powers_of_ten": 0.3, "in_ωB97M-V": {"set_by": "the saddle", "ΔH_kJ_per_mol": 109, "log10_of_the_prefactor_of_exp(−ΔH/RT)_per_s": 12.6}}, "400 °C": {"log10_of_the_rate_per_s": {"ωB97M-V": 4.2, "PBE0-D3(BJ)": 4.0, "r²SCAN-D4": 4.1, "ωB97M(2)": 4.1, "CCSD(T)": 4.1}, "spread_across_methods_in_powers_of_ten": 0.2, "in_ωB97M-V": {"set_by": "the saddle", "ΔH_kJ_per_mol": 109, "log10_of_the_prefactor_of_exp(−ΔH/RT)_per_s": 12.7}}}, "species": [{"species": "Ti(iBu)Cl3", "name": "trichloro(isobutyl)titanium", "formula": "C4H9Cl3Ti", "spin": "singlet", "starts_relaxed": {"by the learned potential": 24, "by DFT, until clearly higher": 3}, "in_PBE0-D3(BJ)": {"bonds_to_the_centre": [{"ligand": "iBu", "count": 1, "distances_Å": {"Ti–C": 2.009}, "bond_order": 0.93, "relaxed_force_constant_N_per_m": 222, "ligand's_intrinsic_charge_e": -0.16}, {"ligand": "Cl", "count": 2, "distances_Å": {"Ti–Cl": 2.196}, "bond_order": 0.98, "relaxed_force_constant_N_per_m": 228, "ligand's_intrinsic_charge_e": -0.37}, {"ligand": "Cl", "count": 1, "distances_Å": {"Ti–Cl": 2.179}, "bond_order": 1.04, "relaxed_force_constant_N_per_m": 250, "ligand's_intrinsic_charge_e": -0.33}], "angles_degrees": {"C–Ti–Cl": [104, 107], "Cl–Ti–Cl": [110, 118]}, "centre's_charge_e": {"intrinsic": 1.23, "Bader": 1.99}, "dipole_moment_D": 2.9, "highest_filled_level_eV": -8.06, "orbital_gap_eV": 5.13, "zero_point_energy_kJ_per_mol": 327.0, "entropy_at_298_K_J_per_mol_K": 457, "strongest_harmonic_infrared_bands_[cm⁻¹,km/mol]": [[435, 48], [482, 155], [540, 89], [2856, 48], [3047, 50]], "atoms_Å": "Ti 0.000 0.000 0.000; C -3.258 1.848 -0.327; C -2.384 1.076 0.650; C -2.987 1.010 2.046; C -0.959 1.628 0.682; H -4.254 1.406 -0.393; H -3.366 2.883 0.003; H -2.823 1.850 -1.327; H -2.373 0.028 0.279; H -3.085 2.015 2.461; H -3.978 0.553 2.022; H -2.360 0.421 2.718; H -0.594 1.875 1.682; H -0.786 2.469 0.006; Cl -0.296 -1.600 1.475; Cl -0.702 -0.351 -2.050; Cl 2.091 0.612 -0.022"}}, {"species": "TiHCl3", "name": "trichlorohydridotitanium", "formula": "HCl3Ti", "spin": "singlet", "starts_relaxed": {"by the learned potential": 16, "by DFT, until clearly higher": 3}, "in_PBE0-D3(BJ)": {"bonds_to_the_centre": [{"ligand": "H", "count": 1, "distances_Å": {"Ti–H": 1.659}, "bond_order": 0.88, "relaxed_force_constant_N_per_m": 193, "ligand's_intrinsic_charge_e": -0.21}, {"ligand": "Cl", "count": 3, "distances_Å": {"Ti–Cl": 2.163}, "bond_order": 1.07, "relaxed_force_constant_N_per_m": 265, "ligand's_intrinsic_charge_e": -0.32}], "angles_degrees": {"Cl–Ti–Cl": [115, 116], "Cl–Ti–H": [103]}, "centre's_charge_e": {"intrinsic": 1.16, "Bader": 1.99}, "dipole_moment_D": 0.17, "highest_filled_level_eV": -9.65, "orbital_gap_eV": 6.21, "zero_point_energy_kJ_per_mol": 27.7, "entropy_at_298_K_J_per_mol_K": 336, "strongest_harmonic_infrared_bands_[cm⁻¹,km/mol]": [[114, 4], [404, 9], [452, 59], [573, 292], [1842, 123]], "atoms_Å": "Ti 0.000 0.000 0.000; H 0.394 -1.609 0.091; Cl 0.156 0.405 -2.119; Cl 1.512 0.925 1.239; Cl -2.007 0.037 0.805"}}, {"species": "Me2C=CH2", "name": "isobutene", "formula": "C4H8", "smiles": "C=C(C)C", "spin": "singlet"}], "run_times": ["search over shapes, conformers and spins, with the learned potential OrbMol-v2, 3 runs (5 to 17 atoms): 18 to 98 s each on 4 vCPUs (AMD EPYC, Intel Xeon).", "PBE0-D3(BJ) relaxations and vibrations, in the DFT code (17 atoms): 412 s on 8 vCPUs (AMD EPYC).", "single points in four functionals, with PBE0's charges and bond orders, in the DFT code, 2 runs (17 atoms): 273 to 289 s each on 8 vCPUs (AMD EPYC).", "PBE0-D3(BJ) relaxations and vibrations, in the DFT code, 2 runs (5 to 12 atoms): 16 to 128 s each on 4 vCPUs (AMD EPYC).", "single points in four functionals, with PBE0's charges and bond orders, in the DFT code, 2 runs (5 to 12 atoms): 40 to 53 s each on 4 vCPUs (AMD EPYC).", "CCSD(T) in a triple-zeta basis, and MP2 in a quadruple-zeta one, in the DFT code, 2 runs (17 atoms): 578 to 779 s each on 16 vCPUs (AMD EPYC, Intel Xeon).", "CCSD(T) in a triple-zeta basis, and MP2 in a quadruple-zeta one, in the DFT code, 2 runs (5 to 12 atoms): 16 s each on 8 vCPUs (AMD EPYC).", "search for the saddle point, with the learned potential OrbMol-v2 (17 atoms): 188 s on 4 vCPUs (AMD EPYC).", "PBE0-D3(BJ) saddle search and vibrations, in the DFT code (17 atoms): 770 s on 8 vCPUs (AMD EPYC)."]}